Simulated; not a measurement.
{"formula": "FeIn2TeO8", "space_group": "Cmmm", "property": "plasma frequency and Fermi velocity", "method": {"name": "r²SCAN+U (U = 2.5 eV on Fe)", "program": "The DFT code and BoltzTraP2 26.3.1", "known_error": "In our tests on 28 metals, its plasma frequencies missed the measured ones by 13% in the median and were mostly too high, most of all in the magnets Fe and FeSn, at 1.7 and 2.6 times the measured."}, "notes": ["BoltzTraP2 interpolated the bands from 333 irreducible k-points. The sums over the Fermi surface are at 300 K, without spin–orbit coupling. The plasma frequency is Drude's, unscreened. All electrons are taken to have one mean free path λ, which isn't calculated. Correlations that make electrons heavier are left out.", "These figures depend on the U, and this method can leave a real Mott insulator metallic.", "These are the figures of the magnetic order that is given, and can change much with that order.", "The remaining notes are on the crystal's structure and ground state.", "r²SCAN+U can choose the wrong magnetic order, or give one to a crystal that really has none."], "caution": "The crystal's structure or ground state is in some doubt; see the notes after the results.", "values": {"plasma_frequency_eV": 0.99, "rms_fermi_velocity_1e5_m_per_s": 2.06, "resistivity_times_mean_free_path_1e-16_ohm_m2": 135, "lowest_plasma_frequency_eV": 0.34, "highest_plasma_frequency_eV": 1.56, "resistivity_times_mean_free_path_along_best_axis_1e-16_ohm_m2": 69.6, "resistivity_times_mean_free_path_along_worst_axis_1e-16_ohm_m2": 389}, "structure": {"cell": {"a": 6.522, "b": 6.863, "c": 6.331}, "sites": [["Fe", "2a", 0, 0, 0], ["In", "4l", 0, 0.5, 0.2462], ["Te", "2d", 0, 0, 0.5], ["O", "4g", 0.2806, 0, 0], ["O", "4h", 0.2909, 0, 0.5], ["O", "8n", 0, 0.1815, 0.2627]], "relaxed_in": "r²SCAN+U (U = 2.5 eV on Fe)", "starting_structure": "a calculated one from the Alexandria database"}, "ground_state": {"method": "r²SCAN+U", "program": "dft", "energy_above_hull_meV_per_atom": 124, "magnetic_order": "antiferromagnetic"}, "notes_on_the_results": {"notes": ["The plasma frequency is 1.56 eV along a, 0.60 along b and 0.34 along c, with a root mean square of 0.99. On their own k-mesh, these sums have 0.10 states per eV and atom at the Fermi level.", "The resistivity times λ is 69.6 × 10⁻¹⁶ Ω m² along a, 188 along b and 389 along c, with a harmonic mean of 135.", "The remaining notes are on the crystal's structure and ground state.", "The ground state's Fermi level lies about 1.1 eV below a gap of about 0.9 eV, with 2 holes between them for every 24 atoms.", "The crystal comes out as a metal with its U, which suits insulators: a U favours moments, and an order of charges or orbitals that would open a gap can be missed."]}, "run_times": {"this_property": ["r²SCAN+U single point with band energies, 5 runs (24 atoms, 384 k-points, spin-polarised): from 39 s (bands at 62 k-points) to 94 s (bands at 333 k-points) on 16 vCPUs (AMD EPYC), summing to 5.4 min.", "BoltzTraP2, band interpolation and Boltzmann transport, 3 runs (24 atoms, 12 bands): from 3 s (62 irreducible k-points) to 4 s (333 irreducible k-points) on 4 vCPUs (Intel Xeon), summing to 10 s.", "Together these used 87 vCPU-minutes."]}}